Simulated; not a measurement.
{"material": "amorphous Nb₆₃Al₃₇ oxide", "family": "optical oxide films and glasses", "design": {"base": "Nb", "second": "Al", "second_percent": 37, "third": null, "third_percent": 0, "fourth": null, "fourth_percent": 0}, "nominal_atomic_percent": {"Al": 11.82, "Nb": 20.13, "O": 68.05}, "method": "One cell of this glass, which learned potentials quenched from the melt and DFT then relaxed. One cell's values scatter about the glass's. Springs kept the hot anions from pairing. So fast a quench leaves more disorder than a real glass has, and the composition may really crystallise or unmix. VASP then calculated the cells in r²SCAN+rVV10 at one k-point, without spin. A cell counts as relaxed if no force is over 0.15 eV/Å. A learned potential proposes how the ions follow a strain or a field, and directions in which it slides are pinned. That can leave one cell's modulus a fifth too high. The moduli are Voigt's averages, an upper bound. Neighbours are counted within 1.32 times the cation's usual distance to its three nearest anions, and their means are over the cations. The mean bond length averages each kind of bond's median. The formation energy is from the elements' crystals and molecules, whose runs had their own cutoff and k-meshes, with no correction. The electrons' responses are plain r²SCAN's. The spectrum is of independent electrons on a finer mesh, with the empty bands raised by HSE06's shift. Tauc's line is fitted where α is 30,000 to 200,000 per cm, and no gap is given where it ends well below the cells' lowest transitions. The index is at 633 nm, from ε∞ in a finite field, with that spectrum's dispersion.", "check_against_measurements": {"summary": "Against measurements on dense films and bulk glasses of oxides and oxynitrides, this method's mean error, and its root-mean-square error in a change, were: density 1% low and 5% (45 cases); Young's modulus 18% low and 21% (29 cases); index 1% high and 3% (34 cases); dielectric constant κ 3% low and 37% (76 cases); Tauc gap 13% low and 23% (31 cases, and 1 with no value). Over amorphous materials of all sorts, they were 1% high and 2% for 50 bond lengths, and 1% high and 13% for 53 coordination numbers. No formation energy or thermal conductivity was compared.", "properties": {"density": {"bar": "met", "least_change_taken_as_resolved": "12%"}, "Young's modulus": {"bar": "missed, with an error in a change of 21% (23% among films), against a bar of 11% and 64% for predicting no change", "least_change_taken_as_resolved": "26%"}, "refractive index": {"bar": "missed, with an error in a change of 4.1% among films, against a bar of 3.5% and 19% for predicting no change", "least_change_taken_as_resolved": "7%"}, "dielectric constant κ": {"bar": "missed, with an error in a change of 37% (45% among films), against a bar of 15% and 90% for predicting no change", "least_change_taken_as_resolved": "57%"}, "Tauc gap": {"bar": "missed, with an error in a change of 23%, against a bar of 9% and 39% for predicting no change", "least_change_taken_as_resolved": "26%"}, "mean bond length": {"bar": "missed, with an error in a change of 2.7% among films, against a bar of 2% and 22% for predicting no change", "least_change_taken_as_resolved": "4%"}, "mean coordination number": {"bar": "missed, with an error in a change of 13% (15% among films), against a bar of 10% and 69% for predicting no change", "least_change_taken_as_resolved": "17%"}}}, "atoms_in_the_cell": {"Al": 12, "Nb": 20, "O": 68}, "density_g_per_cm3": 4.101, "youngs_modulus_gpa": 112.134, "mean_coordination": 5.094, "mean_bond_length_angstrom": 1.893, "formation_energy_ev_per_atom": -2.967, "static_dielectric_constant": 14.358, "refractive_index": 2.023, "tauc_gap_ev": 4.343, "bulk_modulus_gpa": 94.655, "shear_modulus_gpa": 43.044, "electronic_dielectric_constant": 3.918, "hse06_gap_between_levels_at_gamma_ev": 4.297, "failures": [], "structure_from_the_learned_potential": {"cubic_cell_side_angstrom": 10.976, "positions_angstrom": {"Al": [[4.926, 2.299, 0.27], [10.213, 2.966, 3.49], [6.93, 3.351, 9.655], [3.189, 4.149, 2.505], [5.604, 9.059, 8.141], [1.056, 10.235, 7.417], [9.358, 2.527, 0.637], [5.084, 6.439, 1.412], [4.962, 7.935, 5.151], [10.839, 8.288, 2.755], [0.397, 3.073, 7.641], [5.379, 3.517, 7.06]], "Nb": [[2.135, 6.889, 6.809], [8.278, 1.483, 7.493], [10.13, 8.874, 9.704], [2.763, 8.758, 9.895], [2.994, 2.153, 5.587], [7.083, 5.943, 7.304], [9.971, 6.023, 5.04], [9.549, 5.276, 9.792], [0.024, 0.347, 4.284], [5.787, 4.816, 4.299], [4.088, 5.347, 9.714], [1.622, 5.996, 0.945], [4.854, 9.35, 1.965], [1.762, 2.476, 10.619], [7.968, 6.726, 1.967], [2.434, 1.233, 2.486], [7.416, 1.915, 2.728], [6.031, 10.695, 5.164], [7.339, 10.869, 10.643], [3.499, 0.808, 8.411]], "O": [[2.638, 6.85, 10.412], [9.027, 3.224, 2.233], [5.221, 6.49, 10.55], [5.362, 9.189, 3.915], [8.53, 0.794, 9.095], [4.665, 0.831, 5.292], [10.703, 7.56, 4.328], [10.967, 10.013, 3.011], [8.766, 6.312, 6.491], [1.341, 2.095, 8.823], [5.898, 2.209, 1.782], [4.077, 5.106, 3.706], [6.51, 7.516, 7.949], [5.315, 3.811, 10.358], [1.537, 3.062, 6.252], [7.501, 0.223, 6.331], [9.343, 7.963, 1.931], [8.992, 9.778, 10.829], [9.455, 1.494, 4.254], [6.687, 9.69, 9.418], [0.07, 10.539, 5.93], [6.784, 2.636, 7.947], [3.758, 10.849, 2.486], [6.244, 5.484, 2.466], [3.663, 1.548, 10.17], [2.973, 2.763, 3.708], [4.016, 8.367, 8.599], [7.689, 5.014, 8.847], [6.009, 6.544, 5.209], [2.012, 0.636, 4.395], [0.547, 1.913, 2.95], [6.401, 1.607, 10.328], [1.167, 7.451, 1.942], [10.623, 4.417, 8.543], [3.343, 7.432, 5.493], [8.581, 3.411, 10.331], [3.686, 5.311, 1.166], [2.452, 4.199, 10.27], [0.788, 8.703, 10.498], [3.955, 2.444, 7.499], [5.598, 9.139, 6.305], [8.556, 6.058, 3.689], [10.492, 10.043, 8.371], [9.538, 7.101, 9.189], [4.95, 10.814, 8.08], [7.003, 0.301, 3.645], [2.855, 5.811, 8.102], [0.673, 5.965, 6.186], [5.206, 4.978, 8.094], [9.894, 2.259, 7.081], [6.959, 3.258, 3.933], [6.439, 7.808, 1.58], [4.04, 7.72, 2.136], [10.422, 4.287, 4.553], [8.386, 5.784, 0.475], [6.245, 10.368, 1.098], [1.457, 8.464, 7.517], [0.043, 2.781, 0.201], [8.402, 1.122, 1.095], [0.016, 5.632, 0.028], [4.583, 3.456, 5.47], [3.806, 9.472, 0.205], [1.501, 4.632, 2.211], [2.348, 0.532, 6.832], [1.699, 0.842, 0.83], [2.153, 10.414, 8.992], [6.704, 4.417, 6.14], [3.359, 2.684, 1.343]]}}, "structure_relaxed_by_dft": {"cubic_cell_side_angstrom": 10.981, "positions_angstrom": {"Al": [[4.928, 2.296, 0.264], [10.2, 2.971, 3.494], [6.934, 3.364, 9.648], [3.206, 4.152, 2.497], [5.595, 9.062, 8.148], [1.054, 10.245, 7.417], [9.362, 2.543, 0.641], [5.102, 6.435, 1.405], [4.96, 7.94, 5.16], [10.848, 8.288, 2.756], [0.403, 3.084, 7.646], [5.386, 3.513, 7.052]], "Nb": [[2.135, 6.9, 6.819], [8.296, 1.49, 7.498], [10.124, 8.875, 9.707], [2.755, 8.764, 9.903], [3.0, 2.155, 5.585], [7.062, 5.945, 7.304], [9.967, 6.025, 5.059], [9.548, 5.28, 9.806], [0.018, 0.347, 4.281], [5.798, 4.816, 4.299], [4.087, 5.36, 9.728], [1.626, 6.008, 0.947], [4.866, 9.35, 1.969], [1.765, 2.49, 10.631], [7.984, 6.719, 1.976], [2.442, 1.235, 2.496], [7.414, 1.904, 2.726], [6.033, 10.701, 5.176], [7.351, 10.879, 10.637], [3.487, 0.812, 8.418]], "O": [[2.658, 6.851, 10.424], [9.021, 3.237, 2.231], [5.247, 6.495, 10.55], [5.354, 9.187, 3.924], [8.551, 0.811, 9.11], [4.666, 0.839, 5.311], [10.697, 7.555, 4.326], [0.017, 10.015, 3.011], [8.754, 6.315, 6.505], [1.349, 2.106, 8.83], [5.896, 2.196, 1.771], [4.092, 5.116, 3.693], [6.491, 7.516, 7.96], [5.317, 3.814, 10.356], [1.549, 3.07, 6.258], [7.484, 0.228, 6.355], [9.36, 7.958, 1.916], [9.003, 9.796, 10.84], [9.434, 1.486, 4.227], [6.697, 9.707, 9.404], [0.072, 10.559, 5.931], [6.796, 2.636, 7.949], [3.771, 10.863, 2.489], [6.257, 5.468, 2.453], [3.659, 1.549, 10.178], [3.001, 2.758, 3.695], [4.004, 8.37, 8.6], [7.695, 5.019, 8.848], [6.004, 6.543, 5.23], [2.018, 0.638, 4.402], [0.553, 1.93, 2.982], [6.397, 1.604, 10.32], [1.183, 7.467, 1.945], [10.625, 4.416, 8.551], [3.336, 7.452, 5.504], [8.581, 3.409, 10.332], [3.702, 5.308, 1.153], [2.465, 4.208, 10.264], [0.787, 8.678, 10.482], [3.971, 2.435, 7.49], [5.592, 9.143, 6.313], [8.544, 6.069, 3.708], [10.489, 10.047, 8.375], [9.526, 7.103, 9.205], [4.928, 10.803, 8.103], [6.987, 0.28, 3.638], [2.874, 5.829, 8.115], [0.67, 5.974, 6.205], [5.215, 4.973, 8.087], [9.916, 2.258, 7.079], [6.961, 3.251, 3.932], [6.454, 7.814, 1.594], [4.054, 7.715, 2.125], [10.396, 4.284, 4.572], [8.404, 5.755, 0.487], [6.247, 10.36, 1.087], [1.452, 8.476, 7.522], [0.045, 2.792, 0.215], [8.406, 1.134, 1.091], [0.029, 5.625, 0.026], [4.573, 3.473, 5.464], [3.802, 9.469, 0.213], [1.519, 4.64, 2.212], [2.346, 0.537, 6.836], [1.699, 0.854, 0.837], [2.144, 10.425, 8.996], [6.715, 4.401, 6.135], [3.357, 2.687, 1.335]]}}, "run_times": ["melt and quench on the learned potential PET-MAD-S 1.6 (with VASP's single points, to correct its pressure), 6 runs (100 to 101 atoms): 7,732 to 10,149 s each on 4 vCPUs (AMD EPYC).", "r²SCAN+rVV10 relaxation in VASP, 6 runs (100 to 101 atoms): 393 to 802 s each on 16 vCPUs (AMD EPYC).", "r²SCAN response to a field in VASP, 4 runs (100 atoms): 1,890 to 4,296 s each on 16 vCPUs (AMD EPYC, Intel Xeon).", "r²SCAN+rVV10 force constants in VASP, 4 runs (100 atoms): 564 to 943 s each on 16 vCPUs (AMD EPYC, Intel Xeon).", "r²SCAN+rVV10 elastic constants in VASP, 6 runs (100 to 101 atoms): 913 to 1,555 s each on 16 vCPUs (AMD EPYC, Intel Xeon).", "HSE06 levels in VASP, 4 runs (100 atoms): 256 to 316 s each on 16 vCPUs (AMD EPYC).", "r²SCAN optical spectrum in VASP, 4 runs (100 atoms): 572 to 1,257 s each on 16 vCPUs (AMD EPYC, Intel Xeon).", "r²SCAN response to a field in VASP (again, by damped steps, as the Born charges had missed their sum rule) (100 atoms): 6,259 s on 16 vCPUs (AMD EPYC).", "r²SCAN response to a field in VASP (again, by damped steps, as the Born charges had missed their sum rule), with no result: 6,964 s on 16 vCPUs (AMD EPYC)."]}